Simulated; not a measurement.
{"guest": "O", "face": "Al₃Ta(110)", "about": "O on the face and between the atoms under it. That bears on whether it gathers at the face of a growing film of Al3Ta, or is buried in it. The face was cut from the crystal with a = 3.85, c = 8.55 Å, with Al outermost.", "coverage": "1 O atom in the cell, or 1.4 on each nm²", "method": "Plane-wave PAW DFT in VASP 6.6.1, with its usual datasets at 450 eV. rev-vdW-DF2 made the structures, from the proposals of the learned potential PET-MAD. RPBE, BEEF-vdW and r²SCAN+rVV10 are single points on those, with all lengths scaled to each one's own lattice. The face is an ideal one, in a small cell with no other defect, and energies are electronic unless they say otherwise. The slab is Al42Ta12, 10.8 Å thick with its lowest 18 atoms held, in a cell of 0.70 nm² by 24.4 Å. Its k-mesh is 3×3 for structures and 4×4 shifted for energies, which are extrapolated from a Gaussian smearing of 0.2 eV, and have a dipole correction. The slab's runs have no spin, and each state was tested for a magnet from one start in rev-vdW-DF2. Against rev-vdW-DF2's, lengths are +0.9% in RPBE, +0.2% in BEEF-vdW, -0.5% in r²SCAN+rVV10. A depth is measured from the surface that a ball of radius 4 Å traces as it rolls over the film's nuclei. An atom is on the face where that is negative, shallow down to 2.15 Å, and deep from there to 5 Å.", "search": "PET-MAD relaxed 184 starts of the atom, on the face and under it, and found 16 minima that leave the other atoms on their sites. DFT relaxed the lowest few of each zone, and also started in up to three shallow holes where PET-MAD has no minimum. A zone's state is the lowest that ended there. Any structure in which whole planes of the film had slid was set aside, even if lower, since these values are for the unfaulted film. PET-MAD then tried 24 bands between near minima, and 48 pushes of the atom. A top is the highest saddle that DFT converged on the lowest route that was found between two states, and was followed down on both sides. A route may begin at any site on the face whose depth is less than −0.8 Å, since moves along the face are taken to be easier. A lower state or route may exist, and a hop this near the face needn't have the bulk's barrier.", "known_errors": ["Our check against measurements, mostly quoted ones, had only lone atoms in pure metals, with no halogen and only two on a lattice site. It added the interstitials' zero-point energies. For the deepest H's energy against the enthalpy of solution in the bulk, in 14 cases (H), rev-vdW-DF2 was off by a mean 0.11 eV (24% of their mean size), and by 21% in the changes between them, which met our mark. The first figure is 42% in RPBE, 52% in BEEF-vdW and 23% in r²SCAN+rVV10. For the face's state against the deepest, beside the enthalpy of segregation, in 15 cases (C, S, Si and H), rev-vdW-DF2 was off by a mean 0.29 eV (23% of their mean size), and by 56% in the changes between them, which missed our mark. The first figure is 25% in RPBE, 25% in BEEF-vdW and 30% in r²SCAN+rVV10. Those on a lattice site were off by 0.70 eV (50%) and 0.75 eV (79%), against measurements that we had marked beforehand as weak.", "For the barriers against measured ones, most of which are of diffusion in the bulk and were set beside the inner hop's, in 15 cases (C, H, N and O), rev-vdW-DF2 was off by a mean 0.24 eV (18% of their mean size), and by 34% in the changes between them, which missed our mark. The first figure is 17% in RPBE, 19% in BEEF-vdW and 19% in r²SCAN+rVV10.", "In random samples, the differences between a case's states and tops moved by a mean 0.01 eV (1% of their mean size) and at most 0.10 eV, in 174 cases, with two more k-points each way in rev-vdW-DF2. Lone atoms' formation energies then moved by a mean 0.01 eV (1% of their mean size) and at most 0.14 eV, in 171 cases. The Bader charges' grid wasn't tested.", "Our DFT code, a second code with its own datasets, differed on the energies between states and tops by a mean 0.02 eV (1% of their mean size) and at most 0.14 eV, in 122 cases, and in r²SCAN+rVV10 by a mean 0.02 eV (1% of their mean size) and at most 0.15 eV, in 122 cases. It didn't repeat the formation energies.", "On lattice sites, a larger slab moved those differences in rev-vdW-DF2 by a mean 0.11 eV (13% of their mean size) and at most 0.53 eV, in 18 cases, and the formation energies by a mean 0.09 eV (5% of their mean size) and at most 0.59 eV, in 20 cases.", "Between the atoms, a larger slab moved those differences in rev-vdW-DF2 by a mean 0.08 eV (4% of their mean size) and at most 0.37 eV, in 9 cases, and the formation energies by a mean 0.05 eV (4% of their mean size) and at most 0.20 eV, in 9 cases.", "With three times the starts, on the same potential, 1 of 119 states and 1 of 15 tops were new or over 0.05 eV lower."], "states": {"on the face": {"formation_energy_eV": {"from": "H2O less H2, in the gas", "rev-vdW-DF2": -1.63, "RPBE": -1.21, "BEEF-vdW": -1.53, "r²SCAN+rVV10": -1.66, "range": "0.45 eV, 30% of their mean size", "signs": "agree"}, "in_rev-vdW-DF2": {"depth_Å": -1.18, "height_over_the_clean_face's_outermost_atoms_Å": 0.64, "nearest_neighbours_Å": {"Al": [1.79, 1.79], "Ta": [2.32]}, "bader_charge_e": -1.58, "largest_move_of_a_film_atom_Å": 0.16, "strain_energy_of_the_film_without_its_guests_on_the_structures_mesh_eV": 0.19, "wavenumbers_cm-1": "254 436 599", "it_and_its_neighbours_Å": "O 0.00 0.00 0.64; Al 0.76 1.50 0.04; Al 0.76 -1.50 0.04; Ta -1.39 0.00 -1.21"}}, "shallow": {"formation_energy_eV": {"from": "H2O less H2, in the gas", "rev-vdW-DF2": 0.28, "RPBE": 0.93, "BEEF-vdW": 0.61, "r²SCAN+rVV10": 0.53, "range": "0.65 eV, 111% of their mean size", "signs": "agree"}, "energy_over_that_on_the_face_eV": {"rev-vdW-DF2": 1.91, "RPBE": 2.14, "BEEF-vdW": 2.15, "r²SCAN+rVV10": 2.19, "range": "0.28 eV, 13% of their mean size", "signs": "agree"}, "in_rev-vdW-DF2": {"depth_Å": 1.22, "height_over_the_clean_face's_outermost_atoms_Å": -1.64, "nearest_neighbours_Å": {"Al": [1.85, 1.86, 2.23, 2.24], "Ta": [2.08]}, "bader_charge_e": -1.79, "largest_move_of_a_film_atom_Å": 0.18, "strain_energy_of_the_film_without_its_guests_on_the_structures_mesh_eV": 0.57, "wavenumbers_cm-1": "301 425 493", "it_and_its_neighbours_Å": "O 0.00 0.00 -1.64; Al -0.33 1.48 -2.71; Al -0.33 -1.48 -2.71; Ta 2.03 0.00 -1.18; Al -0.29 1.33 0.13; Al -0.29 -1.34 0.14"}}, "deep": {"formation_energy_eV": {"from": "H2O less H2, in the gas", "rev-vdW-DF2": 0.48, "RPBE": 1.12, "BEEF-vdW": 0.81, "r²SCAN+rVV10": 0.67, "range": "0.64 eV, 83% of their mean size", "signs": "agree"}, "energy_over_that_on_the_face_eV": {"rev-vdW-DF2": 2.11, "RPBE": 2.33, "BEEF-vdW": 2.34, "r²SCAN+rVV10": 2.33, "range": "0.23 eV, 10% of their mean size", "signs": "agree"}, "in_rev-vdW-DF2": {"depth_Å": 3.25, "height_over_the_clean_face's_outermost_atoms_Å": -3.83, "nearest_neighbours_Å": {"Al": [1.95, 1.95, 2.09, 2.1], "Ta": [2.11]}, "bader_charge_e": -1.84, "largest_move_of_a_film_atom_Å": 0.21, "strain_energy_of_the_film_without_its_guests_on_the_structures_mesh_eV": 0.54, "wavenumbers_cm-1": "227 262 470", "it_and_its_neighbours_Å": "O 0.00 0.00 -3.83; Al -0.33 1.43 -2.55; Al -0.33 -1.44 -2.55; Al -0.30 1.38 -5.36; Al -0.30 -1.40 -5.36; Ta 2.10 -0.01 -3.97"}}}, "barriers": {"rates": "By transition-state theory for one atom, at kT/h over the highest in free energy of the top and the two states, with no tunnelling or count of equivalent paths. Only that atom vibrates, harmonically and as in rev-vdW-DF2, with modes under 50 cm⁻¹ raised to that. At a top it has the two modes across its own motion.", "°C": [200, 300, 400], "from the face to the shallow state": {"route": "PET-MAD's route has 2 saddles, of which DFT tried the highest 1. DFT tried the tops of 2 routes.", "inward": {"barrier_eV": {"rev-vdW-DF2": 2.52, "RPBE": 2.75, "BEEF-vdW": 2.75, "r²SCAN+rVV10": 2.92, "range": "0.40 eV, 15% of their mean size"}, "rev-vdW-DF2_zero_point_change_to_the_top_eV": -0.03, "rev-vdW-DF2_prefactor_at_300_°C_per_s": "6.9e+12", "log10_rate_constant_per_s": {"rev-vdW-DF2": [-13.7, -9.1, -5.8], "RPBE": [-16.2, -11.1, -7.5], "BEEF-vdW": [-16.2, -11.1, -7.5], "r²SCAN+rVV10": [-18.0, -12.6, -8.8], "range": [4.3, 3.5, 3.0]}}, "outward": {"barrier_eV": {"rev-vdW-DF2": 0.61, "RPBE": 0.61, "BEEF-vdW": 0.61, "r²SCAN+rVV10": 0.73, "range": "0.12 eV, 19% of their mean size"}, "rev-vdW-DF2_zero_point_change_to_the_top_eV": -0.02, "rev-vdW-DF2_prefactor_at_300_°C_per_s": "7.0e+12", "log10_rate_constant_per_s": {"rev-vdW-DF2": [6.5, 7.7, 8.5], "RPBE": [6.5, 7.6, 8.4], "BEEF-vdW": [6.6, 7.7, 8.5], "r²SCAN+rVV10": [5.3, 6.6, 7.6], "range": [1.3, 1.1, 0.9]}}, "top_in_rev-vdW-DF2": {"depth_Å": 0.69, "height_over_the_clean_face's_outermost_atoms_Å": -1.03, "nearest_neighbours_Å": {"Al": [1.85, 1.89, 2.24], "Ta": [2.07]}, "bader_charge_e": -1.73, "largest_move_of_a_film_atom_Å": 0.67, "strain_energy_of_the_film_without_its_guests_on_the_structures_mesh_eV": 1.12, "wavenumbers_cm-1": "377 463", "it_and_its_neighbours_Å": "O 0.00 0.00 -1.03; Al -0.41 0.83 -2.63; Al -0.80 0.80 0.48; Ta 1.97 -0.61 -1.26; Al -0.41 -1.82 0.20"}, "minima_on_its_two_sides_in_rev-vdW-DF2": {"outer": {"is": "on the face", "depth_Å": -0.83, "eV_against_the_top_on_the_structures_mesh": -1.69}, "inner": {"is": "shallow", "depth_Å": 1.22, "eV_against_the_top_on_the_structures_mesh": -0.57}}}, "from the shallow state to the deep state": {"route": "PET-MAD's route has 4 saddles, of which DFT tried the highest 4. DFT tried the tops of 3 routes.", "inward": {"no_single_barrier_or_rate": "In rev-vdW-DF2 on the structures' mesh, the route passes a minimum 1.12 eV under this state, at a depth of -0.8 Å, from which it has to climb 1.67 eV. That minimum would hold the atom, and the top's height wouldn't give the time that this way takes.", "top_over_this_state_eV": {"rev-vdW-DF2": 0.61, "RPBE": 0.61, "BEEF-vdW": 0.61, "r²SCAN+rVV10": 0.73, "range": "0.12 eV, 19% of their mean size"}}, "outward": {"no_single_barrier_or_rate": "In rev-vdW-DF2 on the structures' mesh, the route passes a minimum 1.31 eV under this state, at a depth of -0.8 Å, from which it has to climb 1.69 eV. That minimum would hold the atom, and the top's height wouldn't give the time that this way takes.", "top_over_this_state_eV": {"rev-vdW-DF2": 0.41, "RPBE": 0.42, "BEEF-vdW": 0.41, "r²SCAN+rVV10": 0.58, "range": "0.17 eV, 37% of their mean size"}}, "top_in_rev-vdW-DF2": {"depth_Å": 0.69, "height_over_the_clean_face's_outermost_atoms_Å": -1.03, "nearest_neighbours_Å": {"Al": [1.85, 1.89, 2.23], "Ta": [2.07]}, "bader_charge_e": -1.73, "largest_move_of_a_film_atom_Å": 0.67, "strain_energy_of_the_film_without_its_guests_on_the_structures_mesh_eV": 1.12, "wavenumbers_cm-1": "378 463", "it_and_its_neighbours_Å": "O 0.00 0.00 -1.03; Al -0.41 0.83 -2.63; Al -0.80 0.80 0.49; Ta 1.97 -0.61 -1.26; Al -0.41 -1.82 0.20"}, "minima_on_its_two_sides_in_rev-vdW-DF2": {"outer": {"is": "shallow", "depth_Å": 1.22, "eV_against_the_top_on_the_structures_mesh": -0.57}, "inner": {"is": "on the face", "depth_Å": -0.82, "eV_against_the_top_on_the_structures_mesh": -1.69}}}}, "run_times": ["rev-vdW-DF2 single points on a crystal at several volumes in VASP (4 atoms): 444 s on 16 vCPUs (AMD EPYC).", "RPBE single points on a crystal at several volumes in VASP (4 atoms): 73 s on 16 vCPUs (AMD EPYC).", "BEEF-vdW single points on a crystal at several volumes in VASP (4 atoms): 571 s on 16 vCPUs (AMD EPYC).", "r²SCAN+rVV10 single points on a crystal at several volumes in VASP (4 atoms): 232 s on 16 vCPUs (AMD EPYC).", "a search with the learned potential PET-MAD, 6 runs (54 to 55 atoms): 16 to 796 s each on 16 vCPUs (AMD EPYC, Intel Xeon).", "rev-vdW-DF2 relaxation of a slab in VASP, with the learned potential PET-MAD choosing the steps, 13 runs (54 to 55 atoms): 297 to 712 s each on 16 vCPUs (AMD EPYC, Intel Xeon).", "rev-vdW-DF2 single point on a slab in VASP, with Bader's charges by critic2, 6 runs (54 to 55 atoms): 355 to 598 s each on 16 vCPUs (AMD EPYC).", "RPBE, BEEF-vdW and r²SCAN+rVV10 single points on a slab in VASP, 6 runs (54 to 55 atoms): 1,019 to 1,916 s each on 16 vCPUs (AMD EPYC, Intel Xeon).", "rev-vdW-DF2 test for spin in VASP (54 atoms): 876 s on 16 vCPUs (AMD EPYC).", "rev-vdW-DF2 test for spin, force constants of a guest, and single point without it in VASP, 5 runs (55 atoms): 1,158 to 1,895 s each on 16 vCPUs (AMD EPYC, Intel Xeon).", "rev-vdW-DF2 search for a saddle in VASP, with the learned potential PET-MAD choosing the steps, 10 runs (55 atoms): 610 to 1,064 s each on 16 vCPUs (AMD EPYC, Intel Xeon).", "rev-vdW-DF2 relaxations from a saddle's two sides in VASP, with the learned potential PET-MAD choosing the steps, 3 runs (55 atoms): 1,550 to 1,835 s each on 16 vCPUs (AMD EPYC).", "rev-vdW-DF2 relaxation of a molecule, and its single points in four functionals, in VASP, 2 runs (2 to 3 atoms): 132 to 209 s each on 16 vCPUs (AMD EPYC)."]}